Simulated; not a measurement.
{"formula": "MgCrVO4", "space_group": "Imma", "property": "lattice thermal conductivity", "of": {"temperature_K": 300}, "method": {"name": "harmonic phonons by finite displacements in r²SCAN+U", "program": "Our DFT code for the forces and phonopy 4.13 for the interpolation, with our own scripts for the force constants and sums", "known_error": "In our tests of r²SCAN, 11 of 136 crystals with a measured structure had an imaginary mode, and in 7 crystals whose lowest mode was at 20i to 73i cm⁻¹, VASP's lay within 9 cm⁻¹ of it."}, "notes": ["Its magnetic state has less symmetry than its space group, as has any distortion that comes with it, which can split modes, and where it makes two kinds of one named point, the softer is listed.", "Wavevectors q are in the reciprocal axes of the conventional cell.", "The remaining notes are on the crystal's structure and ground state.", "In our tests on oxides, the gap in r²SCAN with a U missed measured ones by 0.5 eV on average, and was about as often too wide as too narrow.", "r²SCAN+U can choose the wrong magnetic order, or give one to a crystal that really has none."], "caution": "Some of these results are doubtful; see the notes after them.", "structure": {"cell": {"a": 5.907, "b": 5.941, "c": 8.407}, "sites": [["Mg", "4e", 0, 0.25, 0.6263], ["Cr", "4a", 0, 0, 0], ["V", "4c", 0.25, 0.25, 0.25], ["O", "8h", 0, 0.0201, 0.2384], ["O", "8i", 0.2268, 0.25, 0.0075]], "relaxed_in": "r²SCAN+U (U = 1 eV on Cr and 1 eV on V)", "starting_structure": "a calculated one from the Materials Project"}, "values": {"conductivity_W_per_m_K": null}, "ground_state": {"method": "r²SCAN+U", "program": "our DFT code", "energy_above_hull_meV_per_atom": 5, "magnetic_order": "ferrimagnetic"}, "notes_on_the_results": {"notes": ["No conductivity was calculated, since the Boltzmann equation needs every phonon to be real.", "There are imaginary modes at 4 of the 6 wavevectors that were calculated. The lowest calculated mode is 1020i cm⁻¹ at the zone-boundary point q = (0, 0, 1). It has 85% of its kinetic energy on O and 13% on Cr. O moves furthest. So the crystal, as calculated, would distort at 0 K. But the noise in the force constants is put at 1.58 eV/Å², far above the usual. With a Hubbard U that can mean that the slightest shifts rearrange the electrons, so that the forces aren't proportional to them. The size of that frequency then means little.", "With a Hubbard U, so large an imaginary mode, beside unusually noisy force constants, probably means that the electrons' calculated state is itself unstable, or nearly so, to an order of charges or orbitals that its cell or symmetry leaves out. It then doesn't show that the real crystal distorts. So none of its frequencies counts as a value.", "Its d or f orbitals are ordered, and how its modes split depends on which of their states the search found."]}, "run_times": {"this_property": ["Our DFT code, r²SCAN+U single point, 121 runs (spin-polarised): from 28 s (14 atoms, 192 k-points) to 3.3 min (28 atoms, 96 k-points) on 16 vCPUs, summing to 3.4 h.", "Our DFT code, PBEsol+U single point, 4 runs (14 atoms, spin-polarised): from 6 s to 13 s (both of those: 48 k-points, light settings) on 4 vCPUs, summing to 37 s.", "Our DFT code, PBEsol+U search for the lowest filling of the orbitals, 2 runs (14 atoms, 16 k-points, spin-polarised, light settings): 5 to 58 s each on 4 vCPUs (Intel Xeon 6975P-C).", "Our DFT code, PBEsol+U relaxation, 2 runs (14 atoms, spin-polarised): 25 s (4×4×4 k-mesh, 6 steps) and 27 s (294 k-points, 2 steps) on 4 vCPUs (Intel Xeon 6975P-C).", "Our DFT code, PBEsol+U single point with band energies, 3 runs (14 atoms, 294 k-points, spin-polarised): from 16 s (bands at 20 k-points) to 52 s (bands at 136 k-points) on 4 vCPUs, summing to 99 s.", "Our DFT code, PBEsol+U DFPT permittivity and Born charges with their ground state (14 atoms, 144 k-points, further k-points of its own for the field's response, spin-polarised): 12 min on 4 vCPUs (Intel Xeon Platinum 8175M).", "phonopy, phonon spectrum and thermal properties from given force constants (14 atoms): 7 s on 4 vCPUs (AMD EPYC).", "phonopy, phonon density of states from given force constants (14 atoms): 4 s on 4 vCPUs (AMD EPYC).", "Together these used 55 vCPU-hours."]}}